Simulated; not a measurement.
{"formula": "FrCoFeF6", "space_group": "Imma", "property": "band gap", "method": {"name": "HSE06, without phonons or spin–orbit coupling, but for the values that name the coupling", "program": "dft", "known_error": "In our tests on 44 magnetic insulators of 3d metals, HSE06 missed the measured gap, mostly an edge of absorption, by 0.7 eV on average, and was usually too wide."}, "notes": ["The least direct gap is taken within one spin.", "That is with the moments along c, and is only an estimate, since a magnet's band edges may be other states in the two methods.", "Coordinates of k are in the reciprocal axes of the conventional cell.", "The remaining notes are on the crystal's structure and ground state.", "Nearly all the compounds of Fr from which the hull is built are copies of like elements' compounds, so a missing competing phase is likelier than usual.", "r²SCAN+U can choose the wrong magnetic order, or give one to a crystal that really has none."], "structure": {"cell": {"a": 7.374, "b": 7.425, "c": 10.572}, "sites": [["Fr", "4e", 0, 0.25, 0.6182], ["Co", "4c", 0.25, 0.25, 0.25], ["Fe", "4a", 0, 0, 0], ["F", "4e", 0, 0.25, 0.3218], ["F", "4e", 0, 0.25, 0.9356], ["F", "16j", 0.1864, 0.0542, 0.1209]], "relaxed_in": "r²SCAN+U (U = 2.3 eV on Co and 2.5 eV on Fe)", "starting_structure": "a guess, made by putting other elements into another crystal's structure, with its cell estimated from like compounds, by learned potentials and a fit to DFT's volumes"}, "values": {"band_gap_eV": 2.46, "gap_type": "between opposite spins", "valence_top_at": "Γ", "conduction_bottom_at": "zone-boundary point k = (0, 0, 1)", "least_direct_gap_eV": 3.22, "least_direct_gap_at": "zone-boundary point k = (0, 0, 1)", "band_gap_with_spin_orbit_eV": 2.45, "sizes_of_the_largest_moments_within_atomic_spheres_μB": {"Fe": 4.11, "Co": 2.62, "F": 0.14}}, "ground_state": {"method": "r²SCAN+U", "program": "dft", "energy_above_hull_meV_per_atom": 0, "band_gap_eV": 1.64, "band_gap_with_spin_orbit_eV": 1.63, "magnetic_order": "ferrimagnetic"}, "notes_on_the_results": {"notes": ["The valence top is in the majority spin, and the conduction bottom in the other.", "The gap with spin–orbit coupling is HSE06's, less the 0.01 eV that the coupling takes from the gap in r²SCAN+U on this structure."]}, "run_times": {"this_property": ["HSE06 single point with band energies (18 atoms, 3×3×3 k-mesh, bands at 7 k-points, spin-polarised): 47 s on 32 vCPUs (Intel Xeon)."]}}